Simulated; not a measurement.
{"material": "W(110) on O-ended PdCoO₂(0001) (delafossite structure)", "family": "metal films on ceramics with which they would react", "design": {"metal": "W(110)", "substrate": "PdCoO2(0001):O"}, "interface": "W(110) on O-ended PdCoO₂(0001) (delafossite structure)", "metal_structure": "bcc", "model": "A clean film on a clean face, at 0 K. It is strained to a common cell with at least six of its atoms to a layer, and never to a smaller one or a multiple of that, even where the two lattices match, so it usually meets the face at many different sites. The work of adhesion is the work to part them, or twice the metal's surface energy if that is less. The contact angle follows from it by the Young–Dupré equation.", "method": "r²SCAN+rVV10 with PAW at 450 eV, in the DFT code. The learned potential PET-MAD searched for the face's reconstruction and the film's placing, and DFT relaxed the lowest that it found, with the ceramic's lower half held and the film's outer layers rigid. There is no dipole correction. Each material's crystal and surface energy, and an insulator's band edges, were calculated once beforehand, and aren't among this design's timed runs.", "check_against_measurements": {"summary": "This method failed its check. On 45 pairs that would react, changes in the work of adhesion were 1.3 J/m² from those of liquid drops, mostly read at second hand, where 0.45 was allowed and predicting none gives 0.94. Under half of the large changes had the right sign. The drops' works were divided by 0.78, for temperature. A real drop lies on the products of its reaction, while this film lies on the unreacted crystal. The angle was not scored, and the height and any barrier are unchecked.", "properties": {}}, "warnings": ["This face's ending names its highest atoms, or an ionic crystal's highest cation, which needn't make up its whole outer plane."], "caution": "Some of these results are doubtful; see the notes after them.", "work_of_adhesion_J_per_m2": 4.11, "work_to_part_J_per_m2": 4.11, "work_to_part_before_sides_relax_J_per_m2": 5.26, "work_to_part_by_PET_MAD_J_per_m2": 3.36, "given_back_as_sides_relax_J_per_m2": {"film": 0.15, "ceramic": 1.0}, "contact_angle_degrees": 87, "metal_surface_energy_J_per_m2": 3.91, "ceramic_surface_energy_mean_of_both_faces_J_per_m2": 2.5, "first_layer_above_highest_ceramic_atom_angstrom": 1.62, "first_layer_to_nearest_ceramic_atom": {"W–Pd": {"least_angstrom": 5.85, "mean_angstrom": 6.01, "film_atoms": 10, "film_atoms_near_the_least": 10, "near_means_within_angstrom": 0.35}, "W–O": {"least_angstrom": 2.06, "mean_angstrom": 2.14, "film_atoms": 10, "film_atoms_near_the_least": 10, "near_means_within_angstrom": 0.35}, "W–Co": {"least_angstrom": 2.94, "mean_angstrom": 3.15, "film_atoms": 10, "film_atoms_near_the_least": 9, "near_means_within_angstrom": 0.35}}, "in_the_top_angstrom_of_a_cell_of_the_bare_face": "1 O and 1 Co", "area_angstrom2": 68.6, "film_principal_strains": [0.0317, -0.0595], "angle_as_laid_between_film_shortest_in_plane_bond_and_face_shortest_repeat_degrees": 15.3, "k_mesh": [4, 3, 1], "crystals": ["PdCoO₂ is indexed in R-3m, with a = 2.814 Å, c = 17.721 Å, as DFT relaxed it. It started from the Materials Project's entry mp-18919, which PET-MAD relaxed first."], "structure_relaxed_by_PET_MAD": {"cell_angstrom": [[-1.407, 7.31, 0.0], [-8.441, -4.873, 0.0], [0.0, 0.0, 29.644]], "elements": ["Pd", "Pd", "Pd", "Pd", "Pd", "Pd", "Pd", "Pd", "Pd", "Pd", "O", "O", "O", "O", "O", "O", "O", "O", "O", "O", "Co", "Co", "Co", "Co", "Co", "Co", "Co", "Co", "Co", "Co", "O", "O", "O", "O", "O", "O", "O", "O", "O", "O", "Pd", "Pd", "Pd", "Pd", "Pd", "Pd", "Pd", "Pd", "Pd", "Pd", "O", "O", "O", "O", "O", "O", "O", "O", "O", "O", "Co", "Co", "Co", "Co", "Co", "Co", "Co", "Co", "Co", "Co", "O", "O", "O", "O", "O", "O", "O", "O", "O", "O", "W", "W", "W", "W", "W", "W", "W", "W", "W", "W", "W", "W", "W", "W", "W", "W", "W", "W", "W", "W", "W", "W", "W", "W", "W", "W", "W", "W", "W", "W", "W", "W", "W", "W", "W", "W", "W", "W", "W", "W"], "positions_angstrom": [[-5.625, -1.62, 5.5], [-7.032, 0.816, 5.5], [-2.811, -1.62, 5.5], [-4.218, 0.816, 5.5], [-5.625, 3.253, 5.5], [-1.404, 0.816, 5.5], [-2.811, 3.253, 5.5], [-7.032, -4.057, 5.5], [-8.438, -1.62, 5.5], [-1.404, 5.69, 5.5], [-5.627, -1.624, 7.548], [-7.034, 0.813, 7.548], [-2.813, -1.624, 7.548], [-4.22, 0.813, 7.548], [-5.627, 3.249, 7.548], [-1.406, 0.813, 7.548], [-2.813, 3.249, 7.548], [-7.034, -4.061, 7.548], [-8.44, -1.624, 7.548], [-1.406, 5.686, 7.548], [-7.034, -2.436, 8.507], [-8.441, 0.0, 8.507], [-4.22, -2.436, 8.507], [-5.627, 0.0, 8.507], [-7.034, 2.437, 8.507], [-2.813, 0.0, 8.507], [-4.22, 2.437, 8.507], [-8.441, -4.873, 8.507], [-1.406, 2.437, 8.507], [-2.813, 4.874, 8.507], [-7.034, -0.812, 9.472], [-8.441, 1.624, 9.472], [-4.22, -0.812, 9.472], [-5.627, 1.624, 9.472], [-5.627, -3.249, 9.472], [-2.814, 1.624, 9.472], [-4.221, 4.061, 9.472], [-8.441, -3.249, 9.472], [-1.407, 4.061, 9.472], [-1.407, -0.812, 9.472], [-7.033, -0.79, 11.457], [-8.453, 1.642, 11.474], [-4.22, -0.824, 11.463], [-5.627, 1.63, 11.47], [-5.628, -3.244, 11.476], [-2.804, 1.599, 11.456], [-4.22, 4.039, 11.458], [-8.44, -3.25, 11.462], [-1.407, 4.062, 11.45], [-1.415, -0.827, 11.464], [-7.032, -0.758, 13.46], [-8.474, 1.674, 13.508], [-4.212, -0.836, 13.476], [-5.624, 1.64, 13.501], [-5.619, -3.237, 13.519], [-2.786, 1.562, 13.464], [-4.217, 4.009, 13.466], [-8.441, -3.25, 13.478], [-1.413, 4.066, 13.443], [-1.43, -0.835, 13.482], [-5.64, -1.59, 14.43], [-7.061, 0.854, 14.429], [-2.812, -1.686, 14.417], [-4.21, 0.787, 14.416], [-5.606, 3.242, 14.445], [-1.389, 0.791, 14.42], [-2.786, 3.197, 14.391], [-7.042, -4.009, 14.461], [-8.438, -1.595, 14.391], [-1.438, 5.673, 14.423], [-7.034, -2.327, 15.468], [-8.504, 0.021, 15.439], [-4.255, -2.375, 15.573], [-5.677, 0.082, 15.47], [-7.063, 2.532, 15.707], [-2.818, -0.184, 15.648], [-4.111, 2.348, 15.476], [-8.482, -4.936, 15.604], [-1.332, 2.42, 15.431], [-2.85, 4.769, 15.451], [-7.604, 8.043, 17.376], [-5.089, 9.084, 17.42], [-2.43, 9.691, 17.44], [-8.167, 5.41, 17.454], [-5.352, 6.215, 17.318], [-2.763, 7.066, 17.354], [-8.554, 2.738, 17.354], [-5.938, 3.599, 17.312], [-4.53, 11.707, 17.446], [-10.275, 7.408, 17.442], [-8.829, 9.148, 19.632], [-6.16, 9.92, 19.617], [-3.476, 10.654, 19.676], [-9.238, 6.476, 19.67], [-6.56, 7.214, 19.61], [-3.891, 7.981, 19.646], [-9.659, 3.795, 19.65], [-6.981, 4.507, 19.623], [-4.328, 5.314, 19.62], [-1.653, 6.02, 19.647], [-7.697, 8.198, 21.908], [-5.024, 8.929, 21.908], [-2.351, 9.66, 21.908], [-8.119, 5.518, 21.908], [-5.446, 6.249, 21.908], [-2.773, 6.98, 21.908], [-8.541, 2.838, 21.908], [-5.868, 3.569, 21.908], [-4.602, 11.61, 21.908], [-10.37, 7.467, 21.908], [-8.822, 9.173, 24.144], [-6.149, 9.904, 24.144], [-3.476, 10.635, 24.144], [-9.244, 6.493, 24.144], [-6.571, 7.224, 24.144], [-3.898, 7.955, 24.144], [-9.666, 3.812, 24.144], [-6.993, 4.543, 24.144], [-4.32, 5.274, 24.144], [-1.647, 6.005, 24.144]]}, "structure_relaxed_by_DFT": {"cell_angstrom": [[-1.407, 7.31, 0.0], [-8.441, -4.873, 0.0], [0.0, 0.0, 29.644]], "elements": ["Pd", "Pd", "Pd", "Pd", "Pd", "Pd", "Pd", "Pd", "Pd", "Pd", "O", "O", "O", "O", "O", "O", "O", "O", "O", "O", "Co", "Co", "Co", "Co", "Co", "Co", "Co", "Co", "Co", "Co", "O", "O", "O", "O", "O", "O", "O", "O", "O", "O", "Pd", "Pd", "Pd", "Pd", "Pd", "Pd", "Pd", "Pd", "Pd", "Pd", "O", "O", "O", "O", "O", "O", "O", "O", "O", "O", "Co", "Co", "Co", "Co", "Co", "Co", "Co", "Co", "Co", "Co", "O", "O", "O", "O", "O", "O", "O", "O", "O", "O", "W", "W", "W", "W", "W", "W", "W", "W", "W", "W", "W", "W", "W", "W", "W", "W", "W", "W", "W", "W", "W", "W", "W", "W", "W", "W", "W", "W", "W", "W", "W", "W", "W", "W", "W", "W", "W", "W", "W", "W"], "positions_angstrom": [[-5.625, -1.62, 5.5], [-7.032, 0.816, 5.5], [-2.811, -1.62, 5.5], [-4.218, 0.816, 5.5], [-5.625, 3.253, 5.5], [-1.404, 0.816, 5.5], [-2.811, 3.253, 5.5], [-7.032, -4.057, 5.5], [-8.438, -1.62, 5.5], [-1.404, 5.69, 5.5], [-5.627, -1.624, 7.548], [-7.034, 0.813, 7.548], [-2.813, -1.624, 7.548], [-4.22, 0.813, 7.548], [-5.627, 3.249, 7.548], [-1.406, 0.813, 7.548], [-2.813, 3.249, 7.548], [-7.034, -4.061, 7.548], [-8.44, -1.624, 7.548], [-1.406, 5.686, 7.548], [-7.034, -2.436, 8.507], [-8.441, 0.0, 8.507], [-4.22, -2.436, 8.507], [-5.627, 0.0, 8.507], [-7.034, 2.437, 8.507], [-2.813, 0.0, 8.507], [-4.22, 2.437, 8.507], [-8.441, -4.873, 8.507], [-1.406, 2.437, 8.507], [-2.813, 4.874, 8.507], [-7.034, -0.812, 9.472], [-8.441, 1.624, 9.472], [-4.22, -0.812, 9.472], [-5.627, 1.624, 9.472], [-5.627, -3.249, 9.472], [-2.814, 1.624, 9.472], [-4.221, 4.061, 9.472], [-8.441, -3.249, 9.472], [-1.407, 4.061, 9.472], [-1.407, -0.812, 9.472], [-7.03, -0.794, 11.459], [-8.451, 1.639, 11.474], [-4.219, -0.828, 11.465], [-5.624, 1.626, 11.473], [-5.624, -3.253, 11.48], [-2.801, 1.596, 11.458], [-4.22, 4.035, 11.459], [-8.436, -3.256, 11.464], [-1.405, 4.059, 11.45], [-1.416, -0.828, 11.464], [-7.024, -0.776, 13.454], [-8.459, 1.661, 13.5], [-4.213, -0.842, 13.474], [-5.62, 1.629, 13.496], [-5.611, -3.267, 13.514], [-2.784, 1.562, 13.459], [-4.221, 4.008, 13.459], [-8.424, -3.268, 13.47], [-1.405, 4.058, 13.436], [-1.429, -0.833, 13.475], [-5.63, -1.617, 14.419], [-7.051, 0.831, 14.419], [-2.812, -1.681, 14.41], [-4.202, 0.78, 14.41], [-5.599, 3.228, 14.444], [-1.384, 0.793, 14.411], [-2.785, 3.201, 14.382], [-7.031, -4.037, 14.458], [-8.429, -1.611, 14.385], [-1.43, 5.67, 14.408], [-7.028, -2.37, 15.424], [-8.497, 0.018, 15.399], [-4.248, -2.399, 15.544], [-5.664, 0.052, 15.451], [-7.01, 2.492, 15.758], [-2.831, -0.161, 15.629], [-4.123, 2.356, 15.438], [-8.472, -4.939, 15.557], [-1.346, 2.412, 15.388], [-2.843, 4.792, 15.403], [-7.647, 8.092, 17.354], [-5.086, 9.069, 17.402], [-2.43, 9.688, 17.424], [-8.186, 5.435, 17.434], [-5.362, 6.222, 17.304], [-2.742, 7.065, 17.346], [-8.596, 2.765, 17.367], [-5.934, 3.617, 17.337], [-4.534, 11.692, 17.427], [-10.302, 7.415, 17.429], [-8.831, 9.166, 19.602], [-6.166, 9.927, 19.592], [-3.484, 10.656, 19.646], [-9.243, 6.492, 19.641], [-6.569, 7.228, 19.58], [-3.905, 7.982, 19.609], [-9.668, 3.807, 19.623], [-6.994, 4.53, 19.591], [-4.329, 5.314, 19.589], [-1.659, 6.023, 19.619], [-7.702, 8.209, 21.875], [-5.029, 8.94, 21.875], [-2.356, 9.671, 21.875], [-8.124, 5.529, 21.875], [-5.451, 6.26, 21.875], [-2.778, 6.991, 21.875], [-8.546, 2.848, 21.875], [-5.873, 3.579, 21.875], [-4.607, 11.621, 21.875], [-10.375, 7.478, 21.875], [-8.828, 9.184, 24.11], [-6.155, 9.915, 24.11], [-3.482, 10.646, 24.11], [-9.25, 6.504, 24.11], [-6.577, 7.234, 24.11], [-3.904, 7.966, 24.11], [-9.672, 3.823, 24.11], [-6.999, 4.554, 24.11], [-4.326, 5.285, 24.11], [-1.653, 6.016, 24.11]]}, "notes_on_the_results": {"known_limit": "There is no Hubbard U, and no spin unless the metal is a magnet, so the oxide's metal ions at the cut face may be poorly described. ", "warnings": ["The ceramic's top, from which the height is taken, is at its highest O, and 0.43 Å above the bare face's. Of the atoms in its outer 1 Å, 6 of 10 O have risen by 0.11 to 0.44 Å. The rest have kept their heights within 0.1 Å.", "By PET-MAD's energies of known phases, these two would react, by 0.35 eV an atom. This is their contact before any new phase has grown."]}, "run_times": ["search of a film's placings with PET-MAD (120 atoms): 63 s on 16 vCPUs (Intel Xeon).", "r²SCAN+rVV10 relaxation of a slab, 5 runs (40 to 120 atoms): 34 to 796 s each on 16 vCPUs (AMD EPYC, Intel Xeon)."]}